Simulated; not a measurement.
{"formula": "Tl2Cu2ThSe4", "space_group": "C2/m", "property": "spin–orbit splittings at the band edges", "method": {"name": "r²SCAN with spin–orbit coupling", "program": "dft", "known_error": "In our tests on 11 semiconductors with no atom heavier than tellurium, r²SCAN's split-off energies were typically 5% under the measured ones (in Carrier and Wei, arXiv:cond-mat/0403409), while its gaps are usually too narrow, and its spin splittings have had only one test against measurement (Sakano et al., arXiv:1205.3005)."}, "notes": ["The bands, and so the gap, were made self-consistent with spin–orbit coupling, with no atom moved.", "The crystal has an inversion, which with time reversal keeps every level twofold, so no band's spins are split.", "Coordinates of k are in the reciprocal axes of the conventional cell.", "The remaining notes are on the crystal's structure and ground state.", "r²SCAN+rVV10 puts Cu's and Ag's filled d levels too high, so such a compound's gap is typically 0.6 to 1.1 eV too narrow, and can close.", "With spin–orbit coupling a gap in r²SCAN+rVV10 is usually too narrow, so it needn't be nearer the real one than the gap without."], "values": {"r²SCAN_gap_without_the_coupling_eV": 1.23, "r²SCAN_gap_with_the_coupling_eV": 1.1, "valence_top_at": "Γ", "conduction_bottom_at": "near k = (0.49, 0.5, 0)", "valence_spin_splitting_meV": 0, "valence_spin_splitting_coefficient_α_eV_Å": 0, "conduction_spin_splitting_meV": 0, "conduction_spin_splitting_coefficient_α_eV_Å": 0}, "structure": {"cell": {"a": 14.889, "b": 4.119, "c": 7.893, "beta": 109.59}, "sites": [["Tl", "4i", 0.1401, 0, 0.5693], ["Cu", "4i", 0.3153, 0, 0.0065], ["Th", "2a", 0, 0, 0], ["Se", "4i", 0.2044, 0, 0.1836], ["Se", "4i", 0.4744, 0, 0.2398]], "relaxed_in": "r²SCAN+rVV10", "starting_structure": "a calculated one from the Alexandria database"}, "ground_state": {"method": "r²SCAN+rVV10", "program": "dft", "energy_above_hull_meV_per_atom": 4, "magnetic_order": "none"}, "notes_on_the_results": {"notes": ["Without the coupling, neither edge is a threefold level that lies clear of the other bands, so no split-off energy is given."]}, "run_times": {"this_property": ["r²SCAN single point, 2 runs (9 atoms): 9 s (48 k-points) and 17 s (200 k-points) on 4 vCPUs (AMD EPYC).", "r²SCAN single point with band energies, 2 runs (9 atoms, 48 k-points): 9 s (bands at 27 k-points) and 18 s (bands at 88 k-points) on 4 vCPUs (AMD EPYC).", "r²SCAN+SOC single point with band energies (9 atoms, 48 k-points, with a search for the band edges over many further k-points): 32 s on 16 vCPUs (Intel Xeon).", "Together these used 12 vCPU-minutes."]}}